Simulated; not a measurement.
{"series": "Ions by the loss of tmeda from CoClₙ(tmeda), in the gas", "what_changes": "the number of Cl ligands, n", "about": "These values are gathered from the members' own records, and the series may have further members that aren't given here. A pair of members is compared in the methods that have both. The methods disagree on it if two put it in opposite orders, each by more than any stated margin, and it's otherwise too close to tell if one is within that margin. Signs are counted likewise. A percentage is null where the mean size is within the margin. Agreement between methods doesn't show that they're right.", "quantities": [{"quantity": "the threshold at 0 K of dissociative ionisation, in eV", "methods_and_checks": ["A threshold is the least energy that an electron has to bring for the parts at rest, with no barrier or resonance calculated, and a negative one means that the step gives out energy. Single points in PySCF, in a triple-zeta basis with diffuse functions (quadruple zeta for CCSD(T)), on ωB97X-D3(BJ) structures, with a shared spin–orbit shift and, unless the value is vertical, zero-point energy. A member may never have been made. Each ion has the lowest form that any start reached. Other isomers weren't searched for, and may lie lower. The check that follows covers only the members that are marked as within it. On 16 measured thresholds of dissociative ionisation (of halomethanes, three hydrides and three carbonyls), ωB97M-V is off by a mean of 0.25 eV (2.1%), which passes the limit of 3% that was set beforehand, as do its trends."], "members": [{"member": "e⁻ + Co(tmeda) → Co⁺ + tmeda + 2 e⁻", "note": "The methods disagree on the spin of Co(tmeda): the doublet is lower in B2GP-PLYP-D3(BJ), by up to 0.25 eV. The relaxed Co(tmeda) is taken as the quartet in every method. In B2GP-PLYP-D3(BJ), Co(tmeda) slid away from the electronic state that it started in.", "ωB97M-V": 8.33, "PBE0-D3(BJ)": 8.6, "r²SCAN-D4": 9.16, "B2GP-PLYP-D3(BJ)": 8.06}, {"member": "e⁻ + CoCl(tmeda) → CoCl⁺ + tmeda + 2 e⁻", "ωB97M-V": 10.88, "PBE0-D3(BJ)": 10.73, "r²SCAN-D4": 11.04, "B2GP-PLYP-D3(BJ)": 11.26}, {"member": "e⁻ + CoCl2(tmeda) → CoCl2⁺ + tmeda + 2 e⁻", "ωB97M-V": 13.09, "PBE0-D3(BJ)": 12.64, "r²SCAN-D4": 12.19, "B2GP-PLYP-D3(BJ)": 13.03}], "agreement": {"margin": 0.05, "all methods": {"on_each_member's_sign": {"agree": 3, "disagree": 0}, "on_each_pair's_order": {"agree": 3, "disagree": 0}}, "PBE0-D3(BJ) against ωB97M-V": {"on_each_member's_sign": {"agree": 3, "disagree": 0}, "on_each_pair's_order": {"agree": 3, "disagree": 0}, "mean_difference": -0.11, "mean_absolute_difference_as_percent_of_the_mean_size": 2.7, "mean_absolute_difference_in_changes_between_members_as_percent_of_their_mean_size": 15.1}, "r²SCAN-D4 against ωB97M-V": {"on_each_member's_sign": {"agree": 3, "disagree": 0}, "on_each_pair's_order": {"agree": 3, "disagree": 0}, "mean_difference": 0.03, "mean_absolute_difference_as_percent_of_the_mean_size": 5.9, "mean_absolute_difference_in_changes_between_members_as_percent_of_their_mean_size": 36.3}, "B2GP-PLYP-D3(BJ) against ωB97M-V": {"on_each_member's_sign": {"agree": 3, "disagree": 0}, "on_each_pair's_order": {"agree": 3, "disagree": 0}, "mean_difference": 0.0167, "mean_absolute_difference_as_percent_of_the_mean_size": 2.2, "mean_absolute_difference_in_changes_between_members_as_percent_of_their_mean_size": 13.7}}}, {"quantity": "the threshold at 0 K of dissociative attachment, with the electron on what remains, in eV", "methods_and_checks": ["A threshold is the least energy that an electron has to bring for the parts at rest, with no barrier or resonance calculated, and a negative one means that the step gives out energy. Single points in PySCF, in a triple-zeta basis with diffuse functions (quadruple zeta for CCSD(T)), on ωB97X-D3(BJ) structures, with a shared spin–orbit shift and, unless the value is vertical, zero-point energy. A member may never have been made. Each ion has the lowest form that any start reached. Other isomers weren't searched for, and may lie lower. Thresholds of attachment aren't checked against measurements."], "members": [{"member": "e⁻ + Co(tmeda) → Co⁻ + tmeda", "note": "The methods disagree on the spin of Co(tmeda): the doublet is lower in B2GP-PLYP-D3(BJ), by up to 0.25 eV. The relaxed Co(tmeda) is taken as the quartet in every method. In B2GP-PLYP-D3(BJ), Co(tmeda) slid away from the electronic state that it started in.", "ωB97M-V": 0.08, "PBE0-D3(BJ)": 0.11, "r²SCAN-D4": 0.27, "B2GP-PLYP-D3(BJ)": -0.22}, {"member": "e⁻ + CoCl(tmeda) → CoCl⁻ + tmeda", "ωB97M-V": 0.78, "PBE0-D3(BJ)": 0.68, "r²SCAN-D4": 0.78, "B2GP-PLYP-D3(BJ)": 1.3}, {"member": "e⁻ + CoCl2(tmeda) → CoCl2⁻ + tmeda", "note": "In the reference determinant of B2GP-PLYP-D3(BJ), CoCl2⁻ is a mixture of spins (⟨S²⟩ is 2.17, against 2.00 for a pure triplet), which makes B2GP-PLYP-D3(BJ) less sure.", "ωB97M-V": -0.26, "PBE0-D3(BJ)": -0.17, "r²SCAN-D4": -0.29, "B2GP-PLYP-D3(BJ)": -0.29}], "agreement": {"margin": 0.05, "all methods": {"on_each_member's_sign": {"agree": 2, "disagree": 1}, "on_each_pair's_order": {"agree": 3, "disagree": 0}}, "PBE0-D3(BJ) against ωB97M-V": {"on_each_member's_sign": {"agree": 3, "disagree": 0}, "on_each_pair's_order": {"agree": 3, "disagree": 0}, "mean_difference": 0.00667, "mean_absolute_difference_as_percent_of_the_mean_size": 19.6, "mean_absolute_difference_in_changes_between_members_as_percent_of_their_mean_size": 18.3}, "r²SCAN-D4 against ωB97M-V": {"on_each_member's_sign": {"agree": 3, "disagree": 0}, "on_each_pair's_order": {"agree": 3, "disagree": 0}, "mean_difference": 0.0533, "mean_absolute_difference_as_percent_of_the_mean_size": 19.6, "mean_absolute_difference_in_changes_between_members_as_percent_of_their_mean_size": 21.2}, "B2GP-PLYP-D3(BJ) against ωB97M-V": {"on_each_member's_sign": {"agree": 2, "disagree": 1}, "on_each_pair's_order": {"agree": 3, "disagree": 0}, "mean_difference": 0.0633, "mean_absolute_difference_as_percent_of_the_mean_size": 75.9, "mean_absolute_difference_in_changes_between_members_as_percent_of_their_mean_size": 78.8}}}]}